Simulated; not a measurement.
{"formula": "Al2SnO5", "space_group": "Cmcm", "property": "spin–orbit splittings at the band edges", "method": {"name": "r²SCAN with spin–orbit coupling", "program": "dft", "known_error": "In our tests on 11 semiconductors with no atom heavier than tellurium, r²SCAN's split-off energies were typically 5% under the measured ones (in Carrier and Wei, arXiv:cond-mat/0403409), while its gaps are usually too narrow, and its spin splittings have had only one test against measurement (Sakano et al., arXiv:1205.3005)."}, "notes": ["The bands, and so the gap, were made self-consistent with spin–orbit coupling, with no atom moved.", "The crystal has an inversion, which with time reversal keeps every level twofold, so no band's spins are split.", "Coordinates of k are in the reciprocal axes of the conventional cell.", "The remaining notes are on the crystal's structure and ground state.", "The gap in r²SCAN is typically 20 to 30% too narrow, by our tests."], "values": {"r²SCAN_gap_without_the_coupling_eV": 4.05, "r²SCAN_gap_with_the_coupling_eV": 4.06, "valence_top_at": "near k = (0.35, 0.75, 0)", "conduction_bottom_at": "Γ", "valence_spin_splitting_meV": 0, "valence_spin_splitting_coefficient_α_eV_Å": 0, "conduction_spin_splitting_meV": 0, "conduction_spin_splitting_coefficient_α_eV_Å": 0}, "structure": {"cell": {"a": 3.637, "b": 9.571, "c": 10.057}, "sites": [["Al", "8f", 0, 0.1361, 0.0528], ["Sn", "4c", 0, 0.8133, 0.25], ["O", "4c", 0, 0.2226, 0.25], ["O", "8f", 0, 0.0435, 0.6097], ["O", "8f", 0, 0.3102, 0.5659]], "relaxed_in": "r²SCAN", "starting_structure": "a calculated one from the Alexandria database"}, "ground_state": {"method": "r²SCAN", "program": "dft", "energy_above_hull_meV_per_atom": 98, "magnetic_order": "none"}, "notes_on_the_results": {"notes": ["Without the coupling, neither edge is a threefold level that lies clear of the other bands, so no split-off energy is given."]}, "run_times": {"this_property": ["r²SCAN+SOC single point with band energies (16 atoms, 80 k-points, with a search for the band edges over many further k-points): 12 s on 16 vCPUs (AMD EPYC)."]}}